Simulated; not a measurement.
{"formula": "La8Ga2Al", "space_group": "Immm", "property": "relaxed structure and formation energy", "method": {"name": "r²SCAN", "program": "dft", "known_error": "On alloys and other crystals with few anions or none in our tests, it missed measured formation enthalpies by 0.05 eV per atom and volumes by 1.5% on average. Its competing phases and elements may have used any of our builds. Put on one zero, their energies agreed within 0.13 meV per atom in nine of ten, but about one magnetic run in fifty ended in another state."}, "notes": ["A learned potential took the relaxation's first steps, and DFT finished it. No distortion of lower symmetry was looked for, except any that an order of spins or orbitals brings, so the crystal may be unstable against one.", "The hull is built from a list of measured and predicted phases of these elements, in the same method. Most of those were relaxed by a learned potential and then loosely by DFT, which in a few left the potential's cell as it was.", "The states at the Fermi level are averaged over about 0.1 eV.", "A label such as La1 counts that element's sites, in the structure's order.", "The formation energy is relative to double hcp La, α-Ga and fcc Al.", "Our list of phases has no other structure of this formula, so none was compared."], "values": {"formation_energy_eV_per_atom": -0.292, "energy_above_hull_meV_per_atom": 76, "cohesive_energy_eV_per_atom": 3.99, "band_gap_eV": 0.0, "states_at_fermi_level_per_eV_per_atom": 1.06, "unenhanced_sommerfeld_coefficient_mJ_per_K2_per_mol_of_atoms": 2.5, "density_g_per_cm3": 6.28, "volume_Å3_per_atom": 30.72, "magnetic_order": "none", "dimensions_of_bonding": 3, "is_polar": false, "nearest_neighbours_Å": {"La–La": 2.96, "La–Ga": 3.27, "La–Al": 3.34}, "neighbours": {"La1": "7 La (1 at 2.96, 4 at 3.49 and 2 at 3.66 Å), 2 Ga at 3.32 Å and 2 Al at 3.86 Å", "La2": "2 Al at 3.34 Å, 8 La (4 at 3.49 and 4 at 3.66 Å) and 2 Ga at 3.52 Å [cuboctahedron]", "La3": "3 Ga (2 at 3.27 and 1 at 3.33 Å), 1 Al at 3.38 Å and 8 La at 3.49 to 3.99 Å", "Ga": "10 La at 3.27 to 3.52 Å", "Al": "12 La (4 at 3.34, 4 at 3.38 and 4 at 3.86 Å) [cuboctahedron]"}, "lowest_mixture_of_other_formulas": [{"formula": "La3Ga", "space_group": "P2_1/c", "share_of_atoms": 0.455, "formation_energy_eV_per_atom": -0.38, "structure_is_from": "our own calculations"}, {"formula": "La3Al", "space_group": "P6_3/mmc", "share_of_atoms": 0.364, "formation_energy_eV_per_atom": -0.259, "structure_is_from": "the Materials Project"}, {"formula": "La5Ga3", "space_group": "P4/ncc", "share_of_atoms": 0.182, "formation_energy_eV_per_atom": -0.557, "structure_is_from": "the Materials Project"}], "energy_above_that_mixture_meV_per_atom": 76}, "structure": {"cell": {"a": 5.029, "b": 8.823, "c": 15.233}, "sites": [["La", "4g", 0, 0.3325, 0], ["La", "4i", 0, 0, 0.1439], ["La", "8l", 0, 0.2262, 0.3451], ["Ga", "4j", 0.5, 0, 0.3052], ["Al", "2b", 0, 0.5, 0.5]], "relaxed_in": "r²SCAN", "before_relaxation": {"source": "a calculated one from the Alexandria database", "space_group": "Immm", "cell": {"a": 5.086, "b": 8.831, "c": 15.073}, "sites": [["La", "4g", 0, 0.33, 0], ["La", "4i", 0, 0, 0.1424], ["La", "8l", 0, 0.2249, 0.3442], ["Ga", "4j", 0.5, 0, 0.3049], ["Al", "2b", 0, 0.5, 0.5]]}}, "notes_on_the_results": {"notes": ["No lower state came from starting with parallel or opposed spins."]}, "run_times": {"relaxation_and_ground_state": ["The learned potential PET-MAD, first guess at the structure, which DFT may not use (11 atoms): 15 s on 4 vCPUs (Intel Xeon).", "r²SCAN single point, 13 runs (11 atoms): from 18 s (96 k-points, light settings) to 69 s (96 k-points, spin-polarised, light settings) on 4 vCPUs (AMD EPYC), summing to 9.1 min.", "r²SCAN single point, 5 runs (11 atoms): from 12 s (300 k-points) to 23 s (96 k-points, spin-polarised, light settings) on 16 vCPUs (AMD EPYC), summing to 95 s.", "r²SCAN relaxation (11 atoms, 135 k-points, 6 steps): 14 s on 16 vCPUs (AMD EPYC).", "r²SCAN single point with band energies (11 atoms, 135 k-points, bands at 136 k-points): 18 s on 16 vCPUs (AMD EPYC).", "Together these used 71 vCPU-minutes."]}}